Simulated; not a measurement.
{"series": "Re through openings in monolayer GaS", "what_changes": "the opening", "about": "These values are gathered from the members' own records, and the series may have further members that aren't given here. A pair of members is compared in the methods that have both. The methods disagree on it if two put it in opposite orders, each by more than any stated margin, and it's otherwise too close to tell if one is within that margin. Signs are counted likewise. A percentage is null where the mean size is within the margin. Agreement between methods doesn't show that they're right.", "quantities": [{"quantity": "the barrier for one neutral atom to pass through, from where it lands on the upper face (0 where it falls into the opening; a low one can hide a deep trap, as it leaves out the energy to get away), in eV", "methods_and_checks": ["Plane-wave PAW DFT in our DFT code, on a neutral, free-standing sheet. r²SCAN+rVV10 (in TaS₂ and NbS₂, rev-vdW-DF2) relaxed the minima and paths, which the learned potential PET-MAD-S 1.6 proposed, and the other functionals are single points at its structures. The barriers are unchecked, as we found no measured one for a metal's passage through a known opening. Against related measurements, mostly on supported sheets or bulk crystals, r²SCAN+rVV10 missed two of our marks. Taking a top under the free atom's energy plus 0.3 eV as passable, it gave 4 of 5 reported outcomes (3 of them inferred with DFT's help), but not the only one that was blocked, Au at bilayer silica. For K on graphene it gave a binding 46% (0.46 eV) stronger, and a height just over 7% lower, than those on graphite, against marks of 25% and 7%. It met our marks on 6 bond lengths in graphene's holes (1.2% off on average; 4 are EXAFS fits of N-doped carbon powders) and on adatoms' sites and magnetism (5 of 6 right, but not Co's site). The search can miss a lower path or minimum. A second one, with other random starts and twice the effort, moved 5 of 58 random cases' barriers by over 0.1 eV: one down by 0.4 eV (53%), and four up by 8 to 14%. Another learned potential led DFT to a barrier over 0.1 eV lower in 2 of 27 (by 4 to 5%), and to such a deeper minimum in 1 of 28 (by 7% of its binding). Cells about twice as large moved 10 barriers by 0.05 eV on average (1.5% of their mean, but 45% of the smallest), and their binding energies by up to 7%, though the cases that depend most on the k-mesh weren't among them. In 4 cases VASP, on the same structures, differed by up to 0.02 eV in the barrier (at most 8%) and up to 0.13 eV in the binding energy (29% of that one)."], "members": [{"member": "no defect", "note": "A trap lies on the path, out of which the atom has to climb about 3.9 eV in r²SCAN+rVV10, more than the barrier from above. The highest hop stays outside the sheet, on one face, so the crossing itself is easier than the barrier. The finer k-mesh moved r²SCAN+rVV10's barrier from 0.14 to 0.09 eV, so it probably depends on the cell's size too.", "r²SCAN+rVV10": 0.09, "HSE06+rVV10": 0.05, "rev-vdW-DF2": 0.09, "RPBE": 0.14}, {"member": "one S vacancy in the upper face", "note": "A trap lies on the path, out of which the atom has to climb about 6.1 eV in r²SCAN+rVV10, more than the barrier from above. On the way from below the atom meets a trap, out of which it has to climb about 2.5 eV in r²SCAN+rVV10, more than the barrier from that side. The highest hop stays outside the sheet, on one face, so the crossing itself is easier than the barrier. In r²SCAN+rVV10 the opening holds the atom 6.1 eV more tightly than the perfect sheet does, so getting away costs more than passing. The top is a crossing of two electronic states, and not a smooth saddle. Other functionals would put that crossing elsewhere, so their single points there are probably too low.", "r²SCAN+rVV10": 3.51, "HSE06+rVV10": 3.31, "rev-vdW-DF2": 3.08, "RPBE": 2.93}], "agreement": {"margin": 0.1, "all methods": {"on_each_member's_sign": {"agree": 1, "disagree": 0, "too_close_to_tell": 1}, "on_each_pair's_order": {"agree": 1, "disagree": 0}}, "HSE06+rVV10 against r²SCAN+rVV10": {"on_each_member's_sign": {"agree": 1, "disagree": 0, "too_close_to_tell": 1}, "on_each_pair's_order": {"agree": 1, "disagree": 0}, "mean_difference": -0.12, "mean_absolute_difference_as_percent_of_the_mean_size": 6.7, "mean_absolute_difference_in_changes_between_members_as_percent_of_their_mean_size": 4.7}, "rev-vdW-DF2 against r²SCAN+rVV10": {"on_each_member's_sign": {"agree": 1, "disagree": 0, "too_close_to_tell": 1}, "on_each_pair's_order": {"agree": 1, "disagree": 0}, "mean_difference": -0.215, "mean_absolute_difference_as_percent_of_the_mean_size": 11.9, "mean_absolute_difference_in_changes_between_members_as_percent_of_their_mean_size": 12.6}, "RPBE against r²SCAN+rVV10": {"on_each_member's_sign": {"agree": 1, "disagree": 0, "too_close_to_tell": 1}, "on_each_pair's_order": {"agree": 1, "disagree": 0}, "mean_difference": -0.265, "mean_absolute_difference_as_percent_of_the_mean_size": 17.5, "mean_absolute_difference_in_changes_between_members_as_percent_of_their_mean_size": 18.4}}}, {"quantity": "the atom's binding energy in the deepest minimum that was found at the opening with the sheet's atoms in their places, from the free atom (positive where it binds), in eV", "methods_and_checks": ["Plane-wave PAW DFT in our DFT code, on a neutral, free-standing sheet. r²SCAN+rVV10 (in TaS₂ and NbS₂, rev-vdW-DF2) relaxed the minima and paths, which the learned potential PET-MAD-S 1.6 proposed, and the other functionals are single points at its structures. The barriers are unchecked, as we found no measured one for a metal's passage through a known opening. Against related measurements, mostly on supported sheets or bulk crystals, r²SCAN+rVV10 missed two of our marks. Taking a top under the free atom's energy plus 0.3 eV as passable, it gave 4 of 5 reported outcomes (3 of them inferred with DFT's help), but not the only one that was blocked, Au at bilayer silica. For K on graphene it gave a binding 46% (0.46 eV) stronger, and a height just over 7% lower, than those on graphite, against marks of 25% and 7%. It met our marks on 6 bond lengths in graphene's holes (1.2% off on average; 4 are EXAFS fits of N-doped carbon powders) and on adatoms' sites and magnetism (5 of 6 right, but not Co's site). The search can miss a lower path or minimum. A second one, with other random starts and twice the effort, moved 5 of 58 random cases' barriers by over 0.1 eV: one down by 0.4 eV (53%), and four up by 8 to 14%. Another learned potential led DFT to a barrier over 0.1 eV lower in 2 of 27 (by 4 to 5%), and to such a deeper minimum in 1 of 28 (by 7% of its binding). Cells about twice as large moved 10 barriers by 0.05 eV on average (1.5% of their mean, but 45% of the smallest), and their binding energies by up to 7%, though the cases that depend most on the k-mesh weren't among them. In 4 cases VASP, on the same structures, differed by up to 0.02 eV in the barrier (at most 8%) and up to 0.13 eV in the binding energy (29% of that one)."], "members": [{"member": "no defect", "note": "The finer k-mesh moved r²SCAN+rVV10's barrier from 0.14 to 0.09 eV, so it probably depends on the cell's size too.", "r²SCAN+rVV10": 4.2, "HSE06+rVV10": 4.1, "rev-vdW-DF2": 4.26, "RPBE": 3.34}, {"member": "one S vacancy in the upper face", "note": "The top is a crossing of two electronic states, and not a smooth saddle. Other functionals would put that crossing elsewhere, so their single points there are probably too low.", "r²SCAN+rVV10": 6.51, "HSE06+rVV10": 6.4, "rev-vdW-DF2": 6.33, "RPBE": 5.38}], "agreement": {"margin": 0.1, "all methods": {"on_each_member's_sign": {"agree": 2, "disagree": 0}, "on_each_pair's_order": {"agree": 1, "disagree": 0}}, "HSE06+rVV10 against r²SCAN+rVV10": {"on_each_member's_sign": {"agree": 2, "disagree": 0}, "on_each_pair's_order": {"agree": 1, "disagree": 0}, "mean_difference": -0.105, "mean_absolute_difference_as_percent_of_the_mean_size": 2.0, "mean_absolute_difference_in_changes_between_members_as_percent_of_their_mean_size": 0.4}, "rev-vdW-DF2 against r²SCAN+rVV10": {"on_each_member's_sign": {"agree": 2, "disagree": 0}, "on_each_pair's_order": {"agree": 1, "disagree": 0}, "mean_difference": -0.06, "mean_absolute_difference_as_percent_of_the_mean_size": 2.2, "mean_absolute_difference_in_changes_between_members_as_percent_of_their_mean_size": 10.4}, "RPBE against r²SCAN+rVV10": {"on_each_member's_sign": {"agree": 2, "disagree": 0}, "on_each_pair's_order": {"agree": 1, "disagree": 0}, "mean_difference": -0.995, "mean_absolute_difference_as_percent_of_the_mean_size": 18.6, "mean_absolute_difference_in_changes_between_members_as_percent_of_their_mean_size": 11.7}}}]}